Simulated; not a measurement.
{"formula": "SrYAuSe3", "space_group": "P2_1/m", "property": "band gap", "method": {"name": "HSE06, without phonons or spin–orbit coupling, but for the values that name the coupling", "program": "dft", "known_error": "In our tests on 27 semiconductors to which it gave under 1 eV, HSE06 missed the measured gap by 0.2 eV on average."}, "notes": ["The change that spin–orbit coupling makes to the gap is from HSE06 made self-consistent with it."], "structure": {"cell": {"a": 8.281, "b": 4.116, "c": 9.317, "beta": 104.65}, "sites": [["Sr", "2e", 0.2045, 0.25, 0.2492], ["Y", "2e", 0.68, 0.25, 0.1683], ["Au", "2e", 0.1074, 0.25, 0.5814], ["Se", "2e", 0.0874, 0.25, 0.8617], ["Se", "2e", 0.566, 0.25, 0.85], ["Se", "2e", 0.7194, 0.25, 0.4808]], "relaxed_in": "r²SCAN+rVV10", "starting_structure": "a calculated one from the Open Quantum Materials Database"}, "values": {"band_gap_eV": 0.93, "gap_type": "direct", "valence_top_at": "Γ", "conduction_bottom_at": "Γ", "least_direct_gap_eV": 0.93, "band_gap_with_spin_orbit_eV": 0.89, "least_direct_gap_with_spin_orbit_eV": 0.89}, "ground_state": {"method": "r²SCAN+rVV10", "program": "dft", "energy_above_hull_meV_per_atom": 44, "band_gap_eV": 0.4, "band_gap_with_spin_orbit_eV": 0.36, "magnetic_order": "none"}, "notes_on_the_results": {"notes": ["The coupling changes the ground state's gap by at most a third, and on average narrows its direct gaps by under a third of the least one, so the bands are taken not to be inverted by it."]}, "run_times": {"this_property": ["HSE06 single point with band energies, 3 runs (12 atoms): from 16 s (12 k-points, bands at 3 k-points) to 33 s (48 k-points, bands at 2 k-points) on 16 vCPUs (AMD EPYC), summing to 76 s.", "HSE06+SOC single point (12 atoms, 30 k-points): 2.3 min on 16 vCPUs (AMD EPYC).", "Together these used 58 vCPU-minutes."]}}